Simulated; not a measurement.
{"formula": "PaFe4P12", "space_group": "Im-3", "property": "band gap and magnetic moments under pressure", "method": {"name": "r²SCAN, from cells of slightly less and more volume with the shape and atoms relaxed, at 0 K", "program": "dft", "known_error": "In our tests of r²SCAN on nine mostly stiff crystals without moments, the gap's dE/d ln V was on average 1.0 eV from the measured one and its dE/dP 7 meV per GPa, though a soft crystal's error per GPa can be many times that, and those tests say nothing of a magnet's slopes."}, "notes": ["The values leave out spin–orbit coupling.", "The remaining notes are on the crystal's structure and ground state.", "Few compounds of Pa have been made, so a missing competing phase is likelier than usual.", "A partly filled 5f shell has several states in r²SCAN, and a calculation can end in one that is up to 0.1 eV per atom above the lowest, with another gap and another ranking of the magnetic orders.", "The ground state's two gaps alone don't show whether spin–orbit coupling has inverted the bands.", "r²SCAN can choose the wrong magnetic order, or give one to a crystal that really has none."], "caution": "Some of these results are doubtful; see the notes after them.", "values": {"gap_slope_with_pressure_meV_per_GPa": null, "gap_slope_with_log_volume_eV": null, "least_direct_gap_slope_with_log_volume_eV": null, "log_moment_slope_with_log_volume": null, "hydrostatic_bulk_modulus_GPa": null}, "structure": {"cell": {"a": 7.755}, "sites": [["Pa", "2a", 0, 0, 0], ["Fe", "8c", 0.25, 0.25, 0.25], ["P", "24g", 0, 0.1511, 0.3501]], "relaxed_in": "r²SCAN", "starting_structure": "a calculated one from the Alexandria database"}, "ground_state": {"method": "r²SCAN", "program": "dft", "energy_above_hull_meV_per_atom": 0, "band_gap_eV": 0.17, "band_gap_with_spin_orbit_eV": 0.12, "magnetic_order": "ferromagnetic", "kind_of_order_is_decided_in_this_method": false}, "notes_on_the_results": {"notes": ["Under pressure the cell's shape doesn't follow smoothly, so the numbers that follow may be far off, and don't count as results. With 1% less and more volume (steps of 0.01 in ln V), and the shape and atoms relaxed, in the same magnetic order, the pressure changes by +1.78 and −1.70 GPa, which is a bulk modulus of 174 GPa. The r²SCAN gap changes by −2 meV when squeezed and by +3 meV when stretched, so dE/d ln V is 0.25 eV and dE/dP is −1.4 meV per GPa. The least direct gap changes by −7 meV when squeezed and by +8 meV when stretched, so its dE/d ln V is 0.75 eV and its dE/dP is −4.3 meV per GPa. The integral of the spin density's size, which is 0.08 μB per atom, changes by −0.68% when squeezed and by +0.73% when stretched, so d ln m/d ln V is 0.70. The net moment doesn't change.", "Its elastic constants didn't settle whether the structure is mechanically stable, and these results are for it with its symmetry kept.", "The remaining notes are on the crystal's structure and ground state.", "The ground state's moments on protactinium are the spins alone, without the orbital moments that spin–orbit coupling brings. The real moments on protactinium, and their order, may be quite different, or they may vanish.", "A distortion to a lower symmetry shifts atoms by up to 0.01 Å, which is averaged out in the structure that is given.", "In r²SCAN, a gap as narrow as this crystal's is often half the real one, or less."]}, "run_times": {"this_property": ["r²SCAN relaxation in a fixed cell, 9 runs (34 atoms, 96 k-points, spin-polarised): from 2.0 min to 17 min (both of those: 4 steps) on 16 vCPUs, summing to 53 min.", "r²SCAN single point, 3 runs (17 atoms, 180 k-points, spin-polarised): 18 to 23 s each on 16 vCPUs (Intel Xeon), summing to 62 s.", "r²SCAN single point with band energies, 3 runs (17 atoms, 180 k-points, bands at 173 k-points, spin-polarised): 16 to 42 s each on 16 vCPUs, summing to 88 s.", "Together these used 15 vCPU-hours."]}}